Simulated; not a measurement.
{"molecule": "Hf(NMe2)2", "what": "The cross section and rate for the ionisation of bis(dimethylamido)hafnium by electrons, with its polarisability, in the gas", "formula": "C4H12HfN2", "ligands": {"NMe2": "dimethylamido"}, "about": "Each species is calculated as one molecule in vacuum, in its lowest form found. Molecules are chosen to fill series, and some have never been made.", "series": ["The ions of M(NMe2)2, in the gas", "The ions of Hf(NMe2)X, in the gas", "The ions of HfX2, in the gas", "The ions of HfCp₂₋ₙ(NMe2)ₙ, in the gas", "The ions of Hf(MeCp)₂₋ₙ(NMe2)ₙ, in the gas", "The ions of HfH₂₋ₙ(NMe2)ₙ, in the gas", "The ions of HfMe₂₋ₙ(NMe2)ₙ, in the gas", "The ions of HfFₙ(NMe2)2, in the gas", "The ions of HfF₂₋ₙ(NMe2)ₙ, in the gas", "The ions of HfClₙ(NMe2)2, in the gas", "The ions of HfCl₂₋ₙ(NMe2)ₙ, in the gas", "The ions of HfBr₂₋ₙ(NMe2)ₙ, in the gas", "The ions of HfI₂₋ₙ(NMe2)ₙ, in the gas", "The ions of Hf(NH2)ₙ(NMe2)2, in the gas", "The ions of Hf(NH2)₂₋ₙ(NMe2)ₙ, in the gas", "The ions of Hf(NMe2)ₙ, in the gas", "The ions of Hf(NMe2)2(OH)ₙ, in the gas", "The ions of Hf(NMe2)₂₋ₙ(OH)ₙ, in the gas", "The ions of Hf(NMe2)₂₋ₙ(OMe)ₙ, in the gas", "The ions of Hf(NMe2)₂₋ₙ(OEt)ₙ, in the gas"], "method": {"structure": "The lowest form found of the neutral, a singlet, from starts that the learned potential OrbMol-v2 proposed. It was relaxed in ωB97X-D3(BJ), in PySCF.", "cross_section": "The binary-encounter-Bethe (BEB) model of Kim and Rudd (Phys. Rev. A 50, 3954), a formula with no fitted constant, on the binding and kinetic energies of Hartree–Fock orbitals from PySCF 2.15.1. Those are in def2-TZVP. The level with the largest share (100%) of the orbital that ωB97X-D3(BJ)'s ion lacks is moved to ωB97M-V's vertical ionisation energy, as is any that lies above that, and the others keep Hartree–Fock's energies, which are often too deep. The rates depend strongly on those levels, so they're rougher than the peak. It's the total over all the ions that a collision gives, but leaves out excitation followed by autoionisation. Orbitals of like energies are listed together. Atoms beyond Ne have that basis uncontracted, and SBKJC core potentials, after Huo and Kim (Chem. Phys. Lett. 319, 576). Ionisation from those cores is left out.", "on_G₀W₀'s_levels": "The same sum, on ωB97X-D3(BJ)'s orbitals in that basis, with their binding energies from PySCF's G₀W₀ (density-fitted, by analytic continuation), and with no level moved. Each estimates a band of the photoelectron spectrum, without spin–orbit coupling, though beyond about 20 eV a real band often breaks up into satellites. Levels that DFT puts deeper than 40 eV only keep DFT's energies, and are marked so. A level's make-up is Löwdin's, in the free atoms' orbitals.", "dipole_and_polarisability": "ωB97M-V without its VV10 term, in PySCF, with all electrons in x2c-TZVPPall and diffuse functions. The polarisability is the electronic part alone, from the dipole in small static fields."}, "checks_against_measurements": ["On 1 measured peak cross section of a transition metal's compound, BEB on Hartree–Fock's levels is off by 0.30 Å² (2.0%), but that is too few to judge. BEB on G₀W₀'s levels is off by 9.7%.", "The rates, and the cross sections away from the peak, aren't checked.", "On 23 measured first photoelectron bands of transition metals' compounds (mostly closed shells), G₀W₀ is off by a mean of 0.25 eV (2.6%) and at most 0.7 eV, which passes the limit of 5% that was set beforehand. Their deeper levels aren't checked.", "On 16 measured polarisabilities (of hydrides, halides, three metallocenes and OsO4), ωB97M-V is off by a mean of 0.31 Å³ (3.6%), which passes the limit of 6% that was set beforehand, as do its trends. It had no case like this one, so this counts as unchecked."], "vertical_ionisation_energy_eV": {"ωB97M-V": 6.07, "PBE0-D3(BJ)": 5.8, "r²SCAN-D4": 5.65, "B2GP-PLYP-D3(BJ)": 5.89, "CCSD(T)": 6.1}, "Hartree–Fock_orbitals_[binding_eV,kinetic_eV,electrons]": [[5.9, 16.0, 2, "moved to the ionisation energy"], [9.4, 39.2, 2], [9.8, 38.2, 2], [12.5, 41.6, 4], [14.1, 33.4, 4], [14.8, 27.4, 4], [16.4, 33.9, 4], [16.8, 26.0, 4], [16.9, 29.2, 2], [17.5, 28.7, 2], [22.5, 40.0, 4], [25.9, 36.7, 4], [32.0, 47.3, 4], [44.6, 43.2, 6], [81.3, 33.2, 2], [306.2, 436.0, 8], [422.6, 601.9, 4]], "BEB_cross_section_Å²": {"8 eV": 1.29, "10 eV": 2.54, "12 eV": 3.93, "15 eV": 5.98, "20 eV": 10.1, "30 eV": 15.9, "50 eV": 20.4, "70 eV": 21.1, "100 eV": 20.2, "200 eV": 15.8, "500 eV": 9.2, "1000 eV": 5.56}, "its_peak": {"eV": 68, "Å²": 21.1}, "BEB_rate_coefficient_for_Maxwellian_electrons_m³_per_s": {"kT = 2 eV": {"value": 3e-15, "with_the_methods'_highest_and_lowest_ionisation_energies": [3e-15, 4.1e-15]}, "kT = 3 eV": {"value": 1.2e-14, "with_the_methods'_highest_and_lowest_ionisation_energies": [1.2e-14, 1.5e-14]}, "kT = 5 eV": {"value": 4.8e-14, "with_the_methods'_highest_and_lowest_ionisation_energies": [4.8e-14, 5.5e-14]}, "kT = 10 eV": {"value": 1.8e-13, "with_the_methods'_highest_and_lowest_ionisation_energies": [1.8e-13, 1.9e-13]}}, "on_G₀W₀'s_levels": {"G₀W₀_levels_[binding_eV,kinetic_eV,electrons,make-up]": [[5.9, 17.5, 2, "60% Hf 6s, 34% Hf 5d"], [8.4, 40.1, 2, "70% N 2p"], [8.8, 39.0, 2, "58% N 2p"], [11.2, 44.3, 2, "45% N 2p"], [11.5, 41.9, 2, "43% N 2p, 23% C 2p"], [13.2, 33.8, 4, "52% C 2p, 33% H 1s"], [13.9, 28.0, 4, "59% C 2p, 38% H 1s"], [15.2, 35.0, 4, "48% C 2p, 28% N 2p"], [15.5, 26.4, 4, "52% C 2p, 26% H 1s"], [15.5, 29.3, 2, "51% C 2p, 26% H 1s"], [16.0, 28.7, 2, "45% C 2p, 23% N 2p"], [19.9, 41.0, 4, "32% H 1s, 22% C 2s"], [22.9, 38.0, 4, "48% C 2s, 31% H 1s"], [27.2, 47.9, 4, "42% N 2s, 27% C 2s"], [40.5, 43.2, 6, "97% Hf 5p", "DFT's"], [72.7, 33.6, 2, "98% Hf 5s", "DFT's"], [280.2, 435.5, 8, "99% C 1s", "DFT's"], [391.6, 601.4, 4, "100% N 1s", "DFT's"]], "BEB_cross_section_Å²": {"8 eV": 1.4, "10 eV": 2.98, "12 eV": 4.58, "15 eV": 7.14, "20 eV": 12.1, "30 eV": 18.6, "50 eV": 23.4, "70 eV": 24.0, "100 eV": 22.8, "200 eV": 17.7, "500 eV": 10.2, "1000 eV": 6.15}, "its_peak": {"eV": 66, "Å²": 24.0}, "BEB_rate_coefficient_for_Maxwellian_electrons_m³_per_s": {"kT = 2 eV": 3.5e-15, "kT = 3 eV": 1.5e-14, "kT = 5 eV": 5.7e-14, "kT = 10 eV": 2.1e-13}, "agreement": "Its first level, at 5.92 eV, is 2% below ωB97M-V's vertical ionisation energy. Its peak is 14% above that on Hartree–Fock's levels, and its rate at kT = 3 eV is 17% above theirs."}, "in_ωB97M-V": {"dipole_moment_D": 0.88, "mean_polarisability_Å³": 22.2}, "atoms_in_ωB97X-D3(BJ)_Å": "Hf 0.000 0.000 0.000; C -2.746 0.110 -0.882; N -1.563 0.954 -0.809; C -1.766 2.286 -1.329; H -3.089 -0.035 -1.923; H -3.586 0.522 -0.291; H -2.531 -0.898 -0.472; H -2.058 2.269 -2.397; H -0.836 2.872 -1.245; H -2.556 2.826 -0.773; C 2.714 -0.279 0.942; N 1.842 0.711 0.329; C 2.483 1.984 0.092; H 2.169 -1.232 1.100; H 3.588 -0.513 0.305; H 3.081 0.047 1.933; H 3.352 1.884 -0.588; H 2.845 2.442 1.033; H 1.772 2.686 -0.372", "run_times": ["ωB97X-D3(BJ) relaxations of a neutral species, with its vibrations, and its single points in four functionals and with spin–orbit coupling, and its ions at that structure, its Hartree–Fock orbitals and its dipole in small fields, in PySCF (19 atoms): 1,070 s on 8 vCPUs (Intel Xeon).", "ωB97X-D3(BJ) single points of a neutral and its cation, with the neutral's Hartree–Fock orbitals and G0W0 levels, in PySCF (19 atoms): 100 s on 8 vCPUs (AMD EPYC)."]}